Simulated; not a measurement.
{"formula": "Sr2RhAl3", "space_group": "P6_3/mmc", "property": "plasma frequency and Fermi velocity", "method": {"name": "r²SCAN", "program": "The DFT code and BoltzTraP2 26.3.1", "known_error": "In our tests on 28 metals, its plasma frequencies missed the measured ones by 13% in the median and were mostly too high, most of all in the magnets Fe and FeSn, at 1.7 and 2.6 times the measured."}, "notes": ["BoltzTraP2 interpolated the bands from 80 irreducible k-points. The sums over the Fermi surface are at 300 K, without spin–orbit coupling. The plasma frequency is Drude's, unscreened. All electrons are taken to have one mean free path λ, which isn't calculated. Correlations that make electrons heavier are left out."], "values": {"plasma_frequency_eV": 3.49, "rms_fermi_velocity_1e5_m_per_s": 4.49, "resistivity_times_mean_free_path_1e-16_ohm_m2": 18.9, "lowest_plasma_frequency_eV": 2.8, "highest_plasma_frequency_eV": 3.8, "resistivity_times_mean_free_path_along_best_axis_1e-16_ohm_m2": 15.9, "resistivity_times_mean_free_path_along_worst_axis_1e-16_ohm_m2": 30.0}, "structure": {"cell": {"a": 5.846, "c": 8.936}, "sites": [["Sr", "4f", "1/3", "2/3", 0.0524], ["Rh", "2a", 0, 0, 0], ["Al", "6h", 0.8477, 0.6954, 0.25]], "relaxed_in": "r²SCAN", "starting_structure": "a calculated one from the Alexandria database"}, "ground_state": {"method": "r²SCAN", "program": "dft", "energy_above_hull_meV_per_atom": 89, "magnetic_order": "none"}, "notes_on_the_results": {"notes": ["The plasma frequency is 3.80 eV in the ab plane and 2.80 along c, with a root mean square of 3.49. On their own k-mesh, these sums have 0.51 states per eV and atom at the Fermi level.", "The resistivity times λ is 15.9 × 10⁻¹⁶ Ω m² in the ab plane and 30.0 along c, with a harmonic mean of 18.9."]}, "run_times": {"this_property": ["r²SCAN single point with band energies (12 atoms, 245 k-points, bands at 40 k-points): 15 s on 4 vCPUs (AMD EPYC).", "r²SCAN single point with band energies, 2 runs (12 atoms, 245 k-points): 9 s (bands at 80 k-points) and 13 s (bands at 320 k-points) on 16 vCPUs (AMD EPYC).", "BoltzTraP2, band interpolation and Boltzmann transport, 2 runs (12 atoms, 6 bands): 3 s (40 irreducible k-points) and 4 s (80 irreducible k-points) on 4 vCPUs (AMD EPYC).", "Together these used 7.3 vCPU-minutes."]}}